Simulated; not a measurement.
{"material": "amorphous Ta₅₈Ga₄₂ oxide", "nominal_atomic_percent": {"Ga": 13.64, "O": 67.53, "Ta": 18.83}, "how_its_cells_were_made": "The learned potential PET-MAD-S 1.6 cooled 6 melts of about 98 atoms (starting temperature 4000 to 4300 K) at 88 to 95 K/ps, with its pressure corrected to DFT's, to 45% of their starting temperature, and then to 300 K in a few ps. VASP, in r²SCAN+rVV10 without spin, then relaxed each glass's atoms and volume at 0 K. Springs kept the hot anions from pairing. So fast a quench leaves more disorder than a real glass has, and the composition may really crystallise or unmix.", "cell": "Number 5 of 6. One cell's values scatter about the glass's.", "atoms_in_the_cell": {"Ga": 13, "O": 67, "Ta": 19}, "structure": {"method": "A learned potential's quench, last relaxed in r²SCAN+rVV10 by our DFT code.", "cubic_cell_side_angstrom": 11.068, "positions_angstrom": {"Ga": [[8.39, 2.4, 2.51], [6.53, 2.33, 9.01], [9.36, 8.17, 10.32], [3.07, 1.12, 11.05], [10.43, 6.54, 8.31], [8.47, 11.0, 4.21], [10.91, 0.97, 4.76], [7.03, 7.63, 1.57], [10.81, 6.67, 3.24], [0.1, 10.83, 10.89], [0.83, 9.3, 2.74], [3.54, 7.91, 9.95], [6.01, 4.88, 6.82]], "O": [[4.26, 4.92, 7.42], [1.81, 4.66, 6.14], [6.0, 3.77, 10.02], [6.31, 7.82, 5.91], [7.88, 5.08, 6.14], [3.27, 2.86, 10.45], [8.47, 8.45, 0.79], [2.68, 0.35, 7.68], [6.86, 6.33, 0.28], [9.84, 10.61, 5.41], [3.71, 9.68, 9.21], [10.82, 7.05, 10.07], [1.61, 0.41, 10.12], [3.14, 7.71, 7.96], [2.02, 8.18, 10.89], [1.35, 2.32, 3.94], [1.55, 2.87, 8.44], [1.37, 7.52, 2.39], [1.72, 9.44, 6.15], [9.22, 6.17, 4.01], [9.44, 1.51, 3.76], [10.26, 4.9, 7.62], [5.68, 5.42, 5.02], [2.48, 1.62, 1.66], [0.91, 10.95, 3.72], [7.54, 3.73, 3.43], [8.75, 3.72, 9.14], [8.73, 7.4, 8.75], [0.4, 7.42, 7.1], [0.58, 1.73, 6.27], [4.37, 10.96, 0.39], [9.96, 3.59, 5.45], [7.57, 0.85, 1.96], [6.55, 6.17, 8.16], [4.25, 6.18, 10.04], [4.25, 7.5, 2.65], [11.02, 8.34, 4.26], [10.54, 1.36, 9.23], [3.62, 1.11, 4.94], [0.17, 3.45, 10.64], [6.36, 9.28, 2.15], [4.8, 9.2, 4.23], [10.84, 10.49, 7.68], [1.9, 5.26, 0.46], [4.59, 0.18, 2.91], [8.76, 3.3, 0.98], [9.04, 8.24, 6.39], [4.84, 8.57, 0.18], [9.63, 10.02, 10.0], [4.77, 10.14, 6.52], [2.62, 9.96, 2.45], [3.48, 6.88, 5.47], [6.87, 0.43, 4.9], [5.49, 0.83, 9.05], [8.08, 1.36, 9.6], [6.81, 3.26, 7.4], [6.69, 6.74, 3.19], [10.91, 9.65, 1.2], [0.62, 5.09, 3.7], [1.86, 5.47, 8.78], [8.87, 9.83, 2.91], [8.98, 1.73, 7.12], [9.85, 0.91, 0.62], [10.33, 6.49, 1.46], [7.84, 10.08, 7.62], [6.15, 8.74, 8.83], [7.09, 10.4, 10.92]], "Ta": [[3.18, 9.64, 7.32], [1.04, 1.17, 8.02], [2.6, 0.77, 3.26], [4.98, 7.23, 4.42], [9.51, 2.64, 10.5], [1.87, 4.0, 10.03], [7.62, 5.36, 4.22], [5.97, 5.61, 9.92], [5.52, 10.26, 9.97], [8.57, 10.51, 1.17], [5.11, 10.99, 4.8], [10.81, 8.93, 6.07], [4.49, 9.34, 1.94], [2.79, 5.95, 7.14], [9.09, 0.21, 8.28], [7.36, 8.14, 7.46], [8.9, 3.7, 7.13], [0.69, 3.79, 4.94], [0.95, 6.84, 0.63]]}}, "density": {"method": "The volume that VASP's r²SCAN+rVV10 gave after the learned potential's quench.", "known_error": "It was 4% from the measured density (root mean square) in 45 oxide glasses and dense films.", "g_per_cm3": 6.63}, "thermal_conductivity": {"method": "Calculated by the harmonic theory of Allen and Feldman, in r²SCAN+rVV10 without spin, by our plane-wave PAW DFT code. That relaxed the cell's atoms again at its volume, to 0.003 eV/Å, and found its force constants by perturbation theory, at 500 eV and Γ. They were interpolated to 4×4×4 wavevectors, with the long-ranged forces of the Born charges. A mode's diffusivity sums its couplings to the others by the heat flux, and we gave that sum's delta function a Gaussian's standard deviation of 1.1 meV, which is four spacings of the lower half of the modes. The modes have Bose–Einstein statistics, and the structure is frozen at every temperature. Anharmonicity, the long free paths of sound waves, any electrons' heat and a film's interfaces are left out.", "known_error": "It usually reads low, and it failed its check on films. For about 55 bulk oxide glasses at room temperature, it gave a median 0.8 of the measured value, and 0.65 to 1.1 for eight in ten. About a quarter of those were measured as diffusivities, which we multiplied by our own heat capacities. For 19 oxide and nitride films the median was 0.8 too, but that range was 0.5 to 1.6, and it predicted the changes between one laboratory's films no better than assuming none. In–Zn and In–Ga–Zn oxides read 0.45 to 0.75, and no oxide of Hf or Zr could be checked. Other temperatures are nearly unchecked, and the cold values can be much lower still, as Si₃N₄'s was at 100 K.", "at_300_k_w_per_m_k": 0.631, "along_x_y_and_z_at_300_k_w_per_m_k": [0.628, 0.596, 0.669], "by_temperature_w_per_m_k": {"100 K": 0.335, "150 K": 0.445, "200 K": 0.526, "250 K": 0.586, "300 K": 0.631, "400 K": 0.691, "500 K": 0.727, "600 K": 0.749}}, "dielectric_response": {"method": "Perturbation theory in r²SCAN+rVV10 by our DFT code, on a shifted 2×2×2 mesh, with the ions' part from the harmonic modes at Γ. One soft mode can dominate that part in a cell.", "known_error": "These weren't themselves checked against measurements. In 356 oxide cells both constants were a median 2% above those of a method in VASP, whose static constant erred by about 25% against measured oxides. That one was 1.6 to 1.8 times too high for five of nine films with much La or Zr, and only 0.4 to 0.6 of the four highest measured constants, those of Nb₂O₅, SrTa₂O₆, LaLuO₃ and a bismuth borate.", "electronic_dielectric_constant": 3.84, "static_dielectric_constant": 14.5, "mean_born_charges_e": {"Ga": 3.21, "O": -2.23, "Ta": 5.68}}, "run_times": ["r²SCAN+rVV10 relaxation, perturbation theory with a field and Allen–Feldman sums in our DFT code (99 atoms): 551 s on 16 vCPUs (AMD EPYC)."]}